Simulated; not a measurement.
{"formula": "Sr2NiIrGa4", "space_group": "Amm2", "property": "relaxed structure and formation energy", "method": {"name": "r²SCAN", "program": "dft", "known_error": "On alloys and other crystals with few anions or none in our tests, it missed measured formation enthalpies by 0.05 eV per atom and volumes by 1.5% on average. Its competing phases and elements may have used any of our builds. Put on one zero, their energies agreed within 0.13 meV per atom in nine of ten, but about one magnetic run in fifty ended in another state."}, "notes": ["A learned potential took the relaxation's first steps, and DFT finished it. No distortion of lower symmetry was looked for, except any that an order of spins or orbitals brings, so the crystal may be unstable against one.", "The values with spin–orbit coupling rest on a further run, with no atom moved. All the others leave it out.", "The hull is built from a list of measured and predicted phases of these elements, in the same method. Most of those were relaxed by a learned potential and then loosely by DFT, which in a few left the potential's cell as it was.", "In our tests the cohesive energies of 22 transition metals missed by 0.4 eV per atom on average, and a compound carries its elements' errors in proportion.", "The states at the Fermi level are averaged over about 0.1 eV.", "A label such as Sr1 counts that element's sites, in the structure's order.", "Our list of phases has no other structure of this formula, so none was compared."], "structure": {"cell": {"a": 7.201, "b": 4.097, "c": 11.262}, "sites": [["Sr", "2a", 0, 0, 0], ["Sr", "2b", 0.5, 0, 0.1023], ["Ni", "2a", 0, 0, 0.2677], ["Ir", "2b", 0.5, 0, 0.831], ["Ga", "4c", 0.1825, 0, 0.7249], ["Ga", "4c", 0.2989, 0, 0.3707]], "relaxed_in": "r²SCAN", "before_relaxation": {"source": "a calculated one from the Open Quantum Materials Database", "space_group": "Amm2", "cell": {"a": 7.256, "b": 4.141, "c": 11.168}, "sites": [["Sr", "2a", 0, 0, 0], ["Sr", "2b", 0.5, 0, 0.1079], ["Ni", "2a", 0, 0, 0.2699], ["Ir", "2b", 0.5, 0, 0.8343], ["Ga", "4c", 0.184, 0, 0.7234], ["Ga", "4c", 0.2996, 0, 0.3783]]}}, "values": {"formation_energy_eV_per_atom": -0.549, "energy_above_hull_meV_per_atom": 31, "cohesive_energy_eV_per_atom": 3.89, "band_gap_eV": 0.0, "states_at_fermi_level_per_eV_per_atom": 0.45, "unenhanced_sommerfeld_coefficient_mJ_per_K2_per_mol_of_atoms": 1.05, "density_g_per_cm3": 7.05, "volume_Å3_per_atom": 20.77, "magnetic_order": "none", "formation_energy_with_spin_orbit_eV_per_atom": -0.544, "band_gap_with_spin_orbit_eV": 0.0, "states_at_fermi_level_with_spin_orbit_per_eV_per_atom": 0.45, "dimensions_of_bonding": 3, "is_polar": true, "nearest_neighbours_Å": {"Ni–Ga": 2.45, "Ir–Ga": 2.55, "Sr–Ni": 3.02, "Sr–Ir": 3.06}, "neighbours": {"Sr1": "3 Ni (1 at 3.02 and 2 at 3.32 Å), 10 Ga (4 at 3.31, 2 at 3.37 and 4 at 3.51 Å) and 2 Sr at 3.78 Å", "Sr2": "3 Ir (1 at 3.06 and 2 at 3.29 Å), 10 Ga (2 at 3.35, 4 at 3.37 and 4 at 3.62 Å) and 2 Sr at 3.78 Å", "Ni": "6 Ga (2 at 2.45 and 4 at 2.48 Å) and 3 Sr (1 at 3.02 and 2 at 3.32 Å)", "Ir": "6 Ga (4 at 2.55 and 2 at 2.58 Å) and 3 Sr (1 at 3.06 and 2 at 3.29 Å)", "Ga1": "2 Ni at 2.48 Å, 1 Ir at 2.58 Å, 3 Ga (1 at 2.63 and 2 at 2.76 Å) and 5 Sr (3 at 3.37 and 2 at 3.51 Å)", "Ga2": "1 Ni at 2.45 Å, 2 Ir at 2.55 Å, 3 Ga (2 at 2.76 and 1 at 2.90 Å) and 5 Sr (2 at 3.31, 1 at 3.35 and 2 at 3.62 Å)"}, "lowest_mixture_of_other_formulas": [{"formula": "SrIr2Ga2", "space_group": "Fddd", "share_of_atoms": 0.312, "formation_energy_eV_per_atom": -0.674, "structure_is_by_analogy": true}, {"formula": "SrGa2", "space_group": "P6/mmm", "share_of_atoms": 0.295, "formation_energy_eV_per_atom": -0.602, "structure_is_from": "the Materials Project"}, {"formula": "SrNi2Ga3", "space_group": "Cmcm", "share_of_atoms": 0.214, "formation_energy_eV_per_atom": -0.506, "structure_is_by_analogy": true}, {"formula": "Sr3Ni3Ga4", "space_group": "R3m", "share_of_atoms": 0.179, "formation_energy_eV_per_atom": -0.466, "structure_is_from": "OQMD"}], "energy_above_that_mixture_meV_per_atom": 31}, "notes_on_the_results": {"notes": ["The formation energy is relative to fcc Sr (ferromagnetic in r²SCAN, unlike the real metal; the moments lower that metal by about 8 meV per Sr atom), ferromagnetic fcc Ni, fcc Ir and α-Ga.", "No lower state came from starting with parallel or opposed spins."]}, "run_times": {"relaxation_and_ground_state": ["The learned potential PET-OMat, first guess at the structure, which DFT may not use (8 atoms): 8 s on 4 vCPUs (AMD EPYC).", "r²SCAN single point, 7 runs (8 atoms): from 14 s (240 k-points, light settings) to 31 s (540 k-points) on 4 vCPUs (AMD EPYC), summing to 2.3 min.", "r²SCAN single point, 4 runs (16 atoms, spin-polarised, light settings): from 20 s (120 k-points) to 29 s (150 k-points) on 16 vCPUs (AMD EPYC), summing to 96 s.", "r²SCAN relaxation, 2 runs (8 atoms): 18 s (240 k-points, 6 steps) and 18 s (540 k-points, 5 steps) on 16 vCPUs (AMD EPYC).", "r²SCAN single point with band energies (8 atoms, 300 k-points, bands at 244 k-points): 16 s on 16 vCPUs (AMD EPYC).", "r²SCAN single point with density of states (8 atoms, 108 k-points, 864-point k-mesh for the density of states): 25 s on 4 vCPUs (AMD EPYC).", "r²SCAN+SOC single point with density of states (8 atoms, 108 k-points, 864-point k-mesh for the density of states): 35 s on 16 vCPUs (AMD EPYC).", "Together these used 60 vCPU-minutes."]}}